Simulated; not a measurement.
{"formula": "La2Mg12Pt7", "space_group": "P-6", "property": "plasma frequency and Fermi velocity", "method": {"name": "r²SCAN", "program": "The DFT code and BoltzTraP2 26.3.1", "known_error": "In our tests on 28 metals, its plasma frequencies missed the measured ones by 13% in the median and were mostly too high, most of all in the magnets Fe and FeSn, at 1.7 and 2.6 times the measured."}, "notes": ["BoltzTraP2 interpolated the bands from 442 irreducible k-points. The sums over the Fermi surface are at 300 K, without spin–orbit coupling. The plasma frequency is Drude's, unscreened. All electrons are taken to have one mean free path λ, which isn't calculated. Correlations that make electrons heavier are left out."], "values": {"plasma_frequency_eV": 3.64, "rms_fermi_velocity_1e5_m_per_s": 4.95, "resistivity_times_mean_free_path_1e-16_ohm_m2": 20.1, "lowest_plasma_frequency_eV": 3.4, "highest_plasma_frequency_eV": 4.06, "resistivity_times_mean_free_path_along_best_axis_1e-16_ohm_m2": 15.3, "resistivity_times_mean_free_path_along_worst_axis_1e-16_ohm_m2": 23.8}, "structure": {"cell": {"a": 10.843, "c": 4.083}, "sites": [["La", "1a", 0, 0, 0], ["La", "1d", "1/3", "2/3", 0.5], ["Mg", "3j", 0.0933, 0.381, 0], ["Mg", "3j", 0.391, 0.2206, 0], ["Mg", "3k", 0.0574, 0.7634, 0.5], ["Mg", "3k", 0.5388, 0.1174, 0.5], ["Pt", "1e", "2/3", "1/3", 0], ["Pt", "3j", 0.0853, 0.6215, 0], ["Pt", "3k", 0.2462, 0.0471, 0.5]], "relaxed_in": "r²SCAN", "starting_structure": "a calculated one from the Alexandria database"}, "ground_state": {"method": "r²SCAN", "program": "dft", "energy_above_hull_meV_per_atom": 5, "magnetic_order": "none"}, "notes_on_the_results": {"notes": ["The plasma frequency is 3.40 eV in the ab plane and 4.06 along c, with a root mean square of 3.64. On their own k-mesh, these sums have 0.41 states per eV and atom at the Fermi level.", "The resistivity times λ is 23.8 × 10⁻¹⁶ Ω m² in the ab plane and 15.3 along c, with a harmonic mean of 20.1."]}, "run_times": {"this_property": ["r²SCAN single point with band energies, 7 runs (21 atoms, 160 k-points): from 23 s (bands at 72 k-points) to 1.9 min (bands at 320 k-points) on 16 vCPUs (AMD EPYC), summing to 8.2 min.", "BoltzTraP2, band interpolation and Boltzmann transport, 4 runs (21 atoms, 9 bands): from 3 s (35 irreducible k-points) to 5 s (442 irreducible k-points) on 4 vCPUs (Intel Xeon), summing to 17 s.", "Together these used 2.2 vCPU-hours."]}}